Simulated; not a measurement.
{"material": "K₀.₅Na₀.₅TaO₃/LaScO₃ on K₀.₅Na₀.₅TaO₃(001)", "family": "junctions of perovskite oxides", "design": {"substrate": "K0.5Na0.5TaO3", "face": "001", "first": "K0.5Na0.5TaO3", "second": "LaScO3"}, "junction": "K₀.₅Na₀.₅TaO₃/LaScO₃ on K₀.₅Na₀.₅TaO₃(001)", "structure": "perovskite", "substrate": "K₀.₅Na₀.₅TaO₃", "face": "(001)", "method": {"program": "dft", "version": "0.2.0 for most permittivities and relaxations of superlattices", "settings": "PAW at 520 eV. Each layer is relaxed in r²SCAN as a strained bulk crystal. Its band edges are those of a dielectric-dependent hybrid, which is PBE0 with its share of exact exchange set once to the inverse of the layer's electronic permittivity in r²SCAN. r²SCAN adds the shifts from a finer k-mesh and from spin–orbit coupling. The potentials at the atoms of an r²SCAN superlattice line up the two layers, whose middles are held while the interfaces relax, and the barriers are the mean of its two interfaces'."}, "check_against_measurements": {"summary": "The barrier for holes was compared with five measured junctions (Schafranek et al., 2011; Treske et al., 2015; Baniecki et al., 2017; Kim et al., 2019; Hoffmann et al., 2026), which are too few for a verdict. Two of the five are photoemission values that their authors think 0.3 and 0.4 eV too small, and two more junctions were left out since laboratories disagree. Its mean error was 0.58 eV in a value, more than the measured values' mean size of 0.34 eV, and 0.43 eV in a change between two junctions, which beats predicting no change (0.73 eV) only through one of the five. Two barriers calculated as 1.1 eV were measured as 0.16 and 0.30 eV, and one calculated as −0.54 eV as 0.15 eV. HSE06, which hadn't been chosen beforehand, did better on the same five, with 0.37 eV in a value and 0.16 eV in a change. The barrier for electrons did worse than predicting no change, with a mean error of 1.2 eV on six junctions, whose values were derived from valence offsets and gaps, or from tunnelling fits that their authors call underestimates (Kim et al., 2017 and 2019; Cho et al., 2021). Alloys and the gaps are unchecked.", "properties": {"barrier for holes": {"bar": "missed, with too few cases, an error in a change of 0.43 eV, against a bar of 0.35 and 0.73 for predicting no change, and an error in a value of 0.58 eV, against a bar of 0.17", "least_change_taken_as_resolved": "0.75 eV"}}, "failed": {"barrier for electrons": "an error in a change of 0.83 eV, against a bar of 0.13 and 0.27 for predicting no change"}}, "warnings": "An alloy is one small ordered cell, the interfaces are undoped, and the atoms don't vibrate. Whether a layer could be grown, or would relax its strain, separate or take another structure, is untested. Each bulk layer keeps a centre of inversion, so a ferroelectric is calculated unpolarised. The superlattice's free planes can polarise. In five junctions with a titanate, barring their moves in the plane changed the r²SCAN line-up by up to 0.05 eV. Relaxed in the DFT code's r²SCAN, eleven alloys' lattice constants lay from 0.1% below to 0.8% above the interpolated ones, so an alloy's strains can be out by that much. Two B cations in equal amounts are in rock-salt order, whose gap may be far from a random alloy's. The layers share an AO plane at one interface and a BO₂ plane at the other, and the barriers are the mean of the two. Those planes leave no charge even where the cations' valences differ, so any electron gas is left out.", "definitions": "The barrier for electrons is the second layer's conduction edge less the first's, and that for holes is the first's valence edge less the second's. Of the four methods, the last is the result, and the only one that the check against measurements speaks of. The substrate only sets the lattice in the plane. Strain is positive under tension, against a lattice that in an alloy is interpolated linearly between calculated ones.", "barriers_from_the_first_layer_into_the_second_eV": {"r²SCAN": {"electrons": 2.017, "holes": -0.255}, "HSE06": {"electrons": 2.366, "holes": -0.235}, "dielectric-dependent hybrid": {"electrons": 2.332, "holes": -0.209}, "that hybrid with spin–orbit coupling": {"electrons": 2.481, "holes": -0.216}}, "calculated_alignment": "staggered (type II)", "layers": [{"material": "K₀.₅Na₀.₅TaO₃", "is_an_ordered_model_of_an_alloy": true, "strains_along_the_cell_vectors_in_the_plane_percent": [0.0, 0.0], "principal_strains_in_the_plane_percent": [0.0, 0.0], "strain_along_the_growth_percent": 1.03, "mean_bonds_A": {"Ta–O": 1.976}, "mean_B_O_B_angles_degrees": {"in the plane": 176.8, "across the plane": 177.8}, "electronic_permittivity_r2scan": 4.76, "share_of_exact_exchange": 0.21, "orbitals_of_the_edges_r2scan": {"valence": {"O 2p": 1.0}, "conduction": {"Ta 5d": 0.999}}, "gap_eV": {"r²SCAN": 2.736, "HSE06": 3.693, "dielectric-dependent hybrid": 4.089, "that hybrid with spin–orbit coupling": 3.946}, "structure_before_relaxing_A": {"symbols": ["O", "O", "O", "O", "O", "O", "O", "O", "O", "O", "O", "O", "Ta", "Ta", "Ta", "Ta", "K", "Na", "K", "Na"], "cell": [[5.567, 0.0, 0.0], [0.0, 5.567, 0.0], [0.0, 0.0, 7.873]], "positions": [[1.252575, 1.530925, -0.196823], [4.036075, 1.252575, 0.196823], [1.530925, 4.314425, -0.196823], [4.314425, 4.036075, 0.196823], [0.278353, 0.0, 1.96825], [2.505147, 2.7835, 1.96825], [1.252575, 1.530925, 4.133323], [4.036075, 1.252575, 3.739677], [1.530925, 4.314425, 4.133323], [4.314425, 4.036075, 3.739677], [-0.278353, 0.0, 5.90475], [3.061853, 2.7835, 5.90475], [0.0, 0.0, 0.0], [2.7835, 2.7835, 0.0], [0.0, 0.0, 3.9365], [2.7835, 2.7835, 3.9365], [2.7835, 0.0, 1.96825], [0.0, 2.7835, 1.96825], [2.7835, 0.0, 5.90475], [0.0, 2.7835, 5.90475]]}, "structure_after_relaxing_A": {"symbols": ["O", "O", "O", "O", "O", "O", "O", "O", "O", "O", "O", "O", "Ta", "Ta", "Ta", "Ta", "K", "Na", "K", "Na"], "cell": [[5.567, 0.0, 0.0], [0.0, 5.567, 0.0], [0.0, 0.0, 7.953786]], "positions": [[1.34385, 1.43965, 7.916644], [4.151273, 1.36775, -0.00194], [1.415727, 4.19925, 7.955727], [4.22315, 4.12735, 0.037143], [0.020175, 0.032599, 1.988447], [2.753797, 2.760869, 1.988447], [1.34385, 1.43965, 4.014036], [4.151273, 1.36775, 3.978834], [1.415727, 4.19925, 3.974953], [4.22315, 4.12735, 3.93975], [5.546825, -0.032599, 5.96534], [2.813203, 2.806131, 5.96534], [-0.0, 0.0, 0.0], [2.7835, 2.7835, 0.0], [-0.0, 0.0, 3.976893], [2.7835, 2.7835, 3.976893], [2.786238, -0.002711, 1.988447], [0.003369, 2.779999, 1.988447], [2.780762, 0.002711, 5.96534], [-0.003369, 2.787001, 5.96534]]}}, {"material": "LaScO₃", "is_an_ordered_model_of_an_alloy": false, "strains_along_the_cell_vectors_in_the_plane_percent": [-2.9, -2.9], "principal_strains_in_the_plane_percent": [-2.9, -2.9], "strain_along_the_growth_percent": 2.51, "mean_bonds_A": {"Sc–O": 2.08}, "mean_B_O_B_angles_degrees": {"in the plane": 147.7, "across the plane": 151.8}, "electronic_permittivity_r2scan": 4.66, "share_of_exact_exchange": 0.215, "orbitals_of_the_edges_r2scan": {"valence": {"O 2p": 0.958, "Sc 3p": 0.005, "La 5p": 0.011, "La 5d": 0.019, "La 4f": 0.006}, "conduction": {"O 2p": 0.029, "Sc 3d": 0.633, "La 5d": 0.12, "La 4f": 0.216}}, "gap_eV": {"r²SCAN": 4.498, "HSE06": 5.824, "dielectric-dependent hybrid": 6.212, "that hybrid with spin–orbit coupling": 6.212}, "structure_before_relaxing_A": {"symbols": ["O", "O", "O", "O", "O", "O", "O", "O", "O", "O", "O", "O", "Sc", "Sc", "Sc", "Sc", "La", "La", "La", "La"], "cell": [[5.567, 0.0, 0.0], [0.0, 5.567, 0.0], [0.0, 0.0, 8.25119]], "positions": [[1.252575, 1.530925, -0.206297], [4.036075, 1.252575, 0.206297], [1.530925, 4.314425, -0.206297], [4.314425, 4.036075, 0.206297], [0.278326, 0.0, 2.062798], [2.505174, 2.7835, 2.062798], [1.252575, 1.530925, 4.331892], [4.036075, 1.252575, 3.919298], [1.530925, 4.314425, 4.331892], [4.314425, 4.036075, 3.919298], [-0.278326, 0.0, 6.188393], [3.061826, 2.7835, 6.188393], [0.0, 0.0, 0.0], [2.7835, 2.7835, 0.0], [0.0, 0.0, 4.125595], [2.7835, 2.7835, 4.125595], [2.7835, 0.0, 2.062798], [0.0, 2.7835, 2.062798], [2.7835, 0.0, 6.188393], [0.0, 2.7835, 6.188393]]}, "structure_after_relaxing_A": {"symbols": ["O", "O", "O", "O", "O", "O", "O", "O", "O", "O", "O", "O", "Sc", "Sc", "Sc", "Sc", "La", "La", "La", "La"], "cell": [[5.567, 0.0, 0.0], [0.0, 5.567, 0.0], [0.0, 0.0, 8.310597]], "positions": [[1.124443, 1.661438, 7.885599], [3.907943, 1.122062, 0.424998], [1.659057, 4.444938, 7.885599], [4.442557, 3.905562, 0.424998], [0.506099, 0.13057, 2.077649], [2.277401, 2.91407, 2.077649], [1.124443, 1.661438, 4.580296], [3.907943, 1.122062, 3.730301], [1.659057, 4.444938, 4.580296], [4.442557, 3.905562, 3.730301], [5.060901, -0.13057, 6.232948], [3.289599, 2.65293, 6.232948], [0.0, -0.0, 0.0], [2.7835, 2.7835, 0.0], [-0.0, -0.0, 4.155298], [2.7835, 2.7835, 4.155298], [2.846686, -0.208468, 2.077649], [-0.063186, 2.575032, 2.077649], [2.720314, 0.208468, 6.232948], [0.063186, 2.991968, 6.232948]]}}], "superlattice": {"thicknesses_A": {"K₀.₅Na₀.₅TaO₃": 21.9, "LaScO₃": 27.0}, "atoms_held": [1, 3, 6, 8, 11, 14, 17, 20, 23, 26, 29, 31, 34, 36, 39, 42, 45, 48, 51, 53, 56, 59, 63, 66, 70, 73, 76, 79, 82, 85, 89, 92, 95, 98, 102, 105, 108, 111, 115, 118], "structure_before_relaxing_A": {"symbols": ["O", "O", "O", "O", "O", "O", "O", "O", "O", "O", "O", "O", "O", "O", "O", "O", "O", "O", "O", "O", "O", "O", "O", "O", "O", "O", "O", "O", "O", "O", "O", "O", "O", "Ta", "Ta", "Ta", "Ta", "Ta", "Ta", "Ta", "Ta", "Ta", "Ta", "Ta", "K", "K", "K", "Na", "Na", "Na", "K", "K", "Na", "Na", "Na", "O", "O", "O", "O", "O", "O", "O", "O", "O", "O", "O", "O", "O", "O", "O", "O", "O", "O", "O", "O", "O", "O", "O", "O", "O", "O", "O", "O", "O", "O", "O", "O", "O", "O", "O", "O", "O", "O", "O", "Sc", "Sc", "Sc", "Sc", "Sc", "Sc", "Sc", "Sc", "Sc", "Sc", "Sc", "Sc", "Sc", "La", "La", "La", "La", "La", "La", "La", "La", "La", "La", "La", "La", "La"], "cell": [[5.567, 0.0, 0.0], [0.0, 5.567, 0.0], [0.0, 0.0, 48.882352]], "positions": [[1.34385, 1.43965, 48.845209], [1.34385, 1.43965, 7.916644], [1.34385, 1.43965, 15.87043], [4.151273, 1.36775, 7.951846], [4.151273, 1.36775, 15.905632], [1.415727, 4.19925, 0.001941], [1.415727, 4.19925, 7.955727], [1.415727, 4.19925, 15.909513], [4.22315, 4.12735, 7.990929], [4.22315, 4.12735, 15.944715], [0.020175, 0.032599, 1.988447], [0.020175, 0.032599, 9.942233], [0.020175, 0.032599, 17.896019], [2.753797, 2.760869, 1.988447], [2.753797, 2.760869, 9.942233], [2.753797, 2.760869, 17.896019], [1.34385, 1.43965, 4.014036], [1.34385, 1.43965, 11.967822], [1.34385, 1.43965, 19.921608], [4.151273, 1.36775, 3.978834], [4.151273, 1.36775, 11.93262], [4.151273, 1.36775, 19.886406], [1.415727, 4.19925, 3.974953], [1.415727, 4.19925, 11.928739], [1.415727, 4.19925, 19.882525], [4.22315, 4.12735, 3.93975], [4.22315, 4.12735, 11.893536], [4.22315, 4.12735, 19.847322], [5.546825, 5.534401, 5.96534], [5.546825, 5.534401, 13.919126], [2.813203, 2.806131, 5.96534], [2.813203, 2.806131, 13.919126], [2.813203, 2.806131, 21.872912], [0.0, 0.0, -0.0], [0.0, 0.0, 7.953786], [0.0, 0.0, 15.907572], [2.7835, 2.7835, 7.953786], [2.7835, 2.7835, 15.907572], [0.0, 0.0, 3.976893], [0.0, 0.0, 11.930679], [0.0, 0.0, 19.884465], [2.7835, 2.7835, 3.976893], [2.7835, 2.7835, 11.930679], [2.7835, 2.7835, 19.884465], [2.786238, 5.564289, 1.988447], [2.786238, 5.564289, 9.942233], [2.786238, 5.564289, 17.896019], [0.003369, 2.779999, 1.988447], [0.003369, 2.779999, 9.942233], [0.003369, 2.779999, 17.896019], [2.780762, 0.002711, 5.96534], [2.780762, 0.002711, 13.919126], [5.563631, 2.787001, 5.96534], [5.563631, 2.787001, 13.919126], [5.563631, 2.787001, 21.872912], [1.124443, 1.661438, 23.525563], [1.124443, 1.661438, 31.83616], [1.124443, 1.661438, 40.146757], [3.907943, 1.122062, 24.375559], [3.907943, 1.122062, 32.686156], [3.907943, 1.122062, 40.996753], [3.907943, 1.122062, 0.424998], [1.659057, 4.444938, 23.525563], [1.659057, 4.444938, 31.83616], [1.659057, 4.444938, 40.146757], [4.442557, 3.905562, 24.375559], [4.442557, 3.905562, 32.686156], [4.442557, 3.905562, 40.996753], [4.442557, 3.905562, 0.424998], [0.506099, 0.13057, 26.02821], [0.506099, 0.13057, 34.338807], [0.506099, 0.13057, 42.649404], [2.277401, 2.91407, 26.02821], [2.277401, 2.91407, 34.338807], [2.277401, 2.91407, 42.649404], [1.124443, 1.661438, 28.530857], [1.124443, 1.661438, 36.841454], [1.124443, 1.661438, 45.152051], [3.907943, 1.122062, 27.680862], [3.907943, 1.122062, 35.991459], [3.907943, 1.122062, 44.302056], [1.659057, 4.444938, 28.530857], [1.659057, 4.444938, 36.841454], [1.659057, 4.444938, 45.152051], [4.442557, 3.905562, 27.680862], [4.442557, 3.905562, 35.991459], [4.442557, 3.905562, 44.302056], [5.060901, 5.43643, 21.872912], [5.060901, 5.43643, 30.183509], [5.060901, 5.43643, 38.494106], [5.060901, 5.43643, 46.804703], [3.289599, 2.65293, 30.183509], [3.289599, 2.65293, 38.494106], [3.289599, 2.65293, 46.804703], [0.0, 0.0, 23.950561], [0.0, 0.0, 32.261158], [0.0, 0.0, 40.571755], [2.7835, 2.7835, 23.950561], [2.7835, 2.7835, 32.261158], [2.7835, 2.7835, 40.571755], [2.7835, 2.7835, 0.0], [0.0, 0.0, 28.105859], [0.0, 0.0, 36.416456], [0.0, 0.0, 44.727053], [2.7835, 2.7835, 28.105859], [2.7835, 2.7835, 36.416456], [2.7835, 2.7835, 44.727053], [2.846686, 5.358532, 26.02821], [2.846686, 5.358532, 34.338807], [2.846686, 5.358532, 42.649404], [5.503814, 2.575032, 26.02821], [5.503814, 2.575032, 34.338807], [5.503814, 2.575032, 42.649404], [2.720314, 0.208468, 21.872912], [2.720314, 0.208468, 30.183509], [2.720314, 0.208468, 38.494106], [2.720314, 0.208468, 46.804703], [0.063186, 2.991968, 30.183509], [0.063186, 2.991968, 38.494106], [0.063186, 2.991968, 46.804703]]}, "structure_after_relaxing_A": {"symbols": ["O", "O", "O", "O", "O", "O", "O", "O", "O", "O", "O", "O", "O", "O", "O", "O", "O", "O", "O", "O", "O", "O", "O", "O", "O", "O", "O", "O", "O", "O", "O", "O", "O", "Ta", "Ta", "Ta", "Ta", "Ta", "Ta", "Ta", "Ta", "Ta", "Ta", "Ta", "K", "K", "K", "Na", "Na", "Na", "K", "K", "Na", "Na", "Na", "O", "O", "O", "O", "O", "O", "O", "O", "O", "O", "O", "O", "O", "O", "O", "O", "O", "O", "O", "O", "O", "O", "O", "O", "O", "O", "O", "O", "O", "O", "O", "O", "O", "O", "O", "O", "O", "O", "O", "Sc", "Sc", "Sc", "Sc", "Sc", "Sc", "Sc", "Sc", "Sc", "Sc", "Sc", "Sc", "Sc", "La", "La", "La", "La", "La", "La", "La", "La", "La", "La", "La", "La", "La"], "cell": [[5.567, 0.0, 0.0], [0.0, 5.567, 0.0], [0.0, 0.0, 48.882352]], "positions": [[1.218876, 1.482364, 48.418931], [1.34385, 1.43965, 7.916644], [1.327383, 1.450185, 15.802703], [4.151273, 1.36775, 7.951846], [4.142369, 1.372579, 15.941696], [1.564347, 4.384336, -0.452173], [1.415727, 4.19925, 7.955727], [1.408823, 4.205366, 15.885218], [4.22315, 4.12735, 7.990929], [4.217992, 4.126388, 16.003829], [0.171444, 0.122995, 1.958922], [0.020175, 0.032599, 9.942233], [0.126241, 0.100241, 17.895824], [2.542045, 2.74881, 2.043433], [2.753797, 2.760869, 9.942233], [2.583841, 2.729362, 17.897721], [1.287879, 1.487226, 4.127963], [1.34385, 1.43965, 11.967822], [1.299922, 1.480316, 20.154676], [4.118279, 1.345812, 3.922606], [4.151273, 1.36775, 11.93262], [4.009054, 1.176191, 19.817971], [1.436447, 4.258567, 4.028221], [1.415727, 4.19925, 11.928739], [1.621985, 4.348497, 20.077405], [4.253878, 4.115143, 3.852504], [4.22315, 4.12735, 11.893536], [4.415812, 3.945771, 19.581355], [5.500206, 5.518483, 5.966986], [5.546825, 5.534401, 13.919126], [2.853703, 2.821012, 5.978517], [2.813203, 2.806131, 13.919126], [3.168971, 2.797376, 21.795099], [-0.018942, -0.008509, 0.040843], [0.0, 0.0, 7.953786], [0.004719, 0.00076, 15.907579], [2.7835, 2.7835, 7.953786], [2.769516, 2.777167, 15.909578], [0.014883, 0.011891, 4.012729], [0.0, 0.0, 11.930679], [-0.01133, 0.019171, 19.898891], [2.774953, 2.786307, 3.941936], [2.7835, 2.7835, 11.930679], [2.857539, 2.840546, 19.892909], [2.812773, 5.533424, 1.989217], [2.786238, 5.564289, 9.942233], [2.789652, 5.550325, 17.855617], [0.020702, 2.767227, 2.128066], [0.003369, 2.779999, 9.942233], [0.045173, 2.756527, 17.774742], [2.781844, 0.011606, 5.974163], [2.780762, 0.002711, 13.919126], [5.55277, 2.803741, 5.987863], [5.563631, 2.787001, 13.919126], [5.587216, 2.925034, 22.012052], [1.193382, 1.601767, 23.486533], [1.124443, 1.661438, 31.83616], [1.123245, 1.660458, 40.147745], [3.905951, 1.096936, 24.219848], [3.907943, 1.122062, 32.686156], [3.908038, 1.115673, 40.99748], [4.014676, 1.107835, -0.045113], [1.759063, 4.514297, 23.686079], [1.659057, 4.444938, 31.83616], [1.662991, 4.444526, 40.152578], [4.423521, 3.929867, 24.424097], [4.442557, 3.905562, 32.686156], [4.447105, 3.899646, 40.99741], [4.543544, 3.904734, 0.155082], [0.49085, 0.148126, 26.017086], [0.506099, 0.13057, 34.338807], [0.498298, 0.126372, 42.641646], [2.290734, 2.872598, 26.019331], [2.277401, 2.91407, 34.338807], [2.288377, 2.89717, 42.636855], [1.136192, 1.654635, 28.541179], [1.124443, 1.661438, 36.841454], [1.111484, 1.655557, 45.129833], [3.915815, 1.123421, 27.669905], [3.907943, 1.122062, 35.991459], [3.890613, 1.079918, 44.353478], [1.664628, 4.443138, 28.509483], [1.659057, 4.444938, 36.841454], [1.69097, 4.458675, 45.071529], [4.449936, 3.903469, 27.667358], [4.442557, 3.905562, 35.991459], [4.467395, 3.871017, 44.318927], [5.222056, 5.364819, 21.795335], [5.062307, 5.43359, 30.179507], [5.060901, 5.43643, 38.494106], [5.163302, 5.40829, 46.808801], [3.293189, 2.653452, 30.181673], [3.289599, 2.65293, 38.494106], [3.225181, 2.715995, 46.765454], [0.040522, -0.025272, 23.95218], [0.0, 0.0, 32.261158], [-0.001523, -0.003039, 40.563412], [2.758798, 2.786935, 23.954056], [2.7835, 2.7835, 32.261158], [2.787727, 2.778763, 40.565398], [2.819387, 2.798472, 0.012053], [0.002701, 0.003334, 28.095585], [0.0, 0.0, 36.416456], [0.020563, -0.024445, 44.702597], [2.791449, 2.779652, 28.097458], [2.7835, 2.7835, 36.416456], [2.77475, 2.773678, 44.714439], [2.857658, 5.358777, 25.996172], [2.846686, 5.358532, 34.338807], [2.845692, 5.347518, 42.649376], [5.509046, 2.58518, 26.002959], [5.503814, 2.575032, 34.338807], [5.512727, 2.566958, 42.642812], [2.735634, 0.206584, 22.060626], [2.719207, 0.206481, 30.17248], [2.720314, 0.208468, 38.494106], [2.751617, 0.183802, 46.753657], [0.06609, 2.991297, 30.175686], [0.063186, 2.991968, 38.494106], [0.023025, 2.930304, 46.808121]]}}, "run_times": ["r²SCAN relaxation of a strained layer in the DFT code, 4 runs (20 atoms): 34 to 106 s each on 16 vCPUs (AMD EPYC, Intel Xeon).", "r²SCAN bands and permittivity of a strained layer in the DFT code, 2 runs (20 atoms): 63 to 102 s each on 16 vCPUs (AMD EPYC, Intel Xeon).", "r²SCAN, HSE06, dielectric-dependent hybrid and spin–orbit levels of a strained layer in the DFT code, 2 runs (20 atoms): 129 to 160 s each on 16 vCPUs (AMD EPYC, Intel Xeon).", "r²SCAN relaxation of the superlattice (120 atoms): 271 s on 16 vCPUs (AMD EPYC)."]}